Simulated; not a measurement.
{"formula": "NaGaTe2", "space_group": "I4/mcm", "property": "spin–orbit splittings at the band edges", "method": {"name": "r²SCAN with spin–orbit coupling", "program": "dft", "known_error": "In our tests on 11 semiconductors with no atom heavier than tellurium, r²SCAN's split-off energies were typically 5% under the measured ones (in Carrier and Wei, arXiv:cond-mat/0403409), while its gaps are usually too narrow, and its spin splittings have had only one test against measurement (Sakano et al., arXiv:1205.3005)."}, "notes": ["The bands, and so the gap, were made self-consistent with spin–orbit coupling, with no atom moved.", "The crystal has an inversion, which with time reversal keeps every level twofold, so no band's spins are split.", "Coordinates of k are in the reciprocal axes of the conventional cell."], "caution": "The crystal's structure or ground state is in some doubt; see the notes after the results.", "structure": {"cell": {"a": 8.159, "c": 6.807}, "sites": [["Na", "4a", 0, 0, 0.25], ["Ga", "4b", 0, 0.5, 0.25], ["Te", "8h", 0.1755, 0.6755, 0]], "relaxed_in": "r²SCAN+rVV10", "starting_structure": "a calculated one from the Materials Project"}, "values": {"r²SCAN_gap_without_the_coupling_eV": 0.5, "r²SCAN_gap_with_the_coupling_eV": 0.42, "valence_top_at": "near k = (0.23, 0.23, 0)", "conduction_bottom_at": "zone-boundary point k = (1, 0, 0)", "valence_spin_splitting_meV": 0, "valence_spin_splitting_coefficient_α_eV_Å": 0, "conduction_spin_splitting_meV": 0, "conduction_spin_splitting_coefficient_α_eV_Å": 0}, "ground_state": {"method": "r²SCAN+rVV10", "program": "dft", "energy_above_hull_meV_per_atom": 0, "magnetic_order": "none"}, "notes_on_the_results": {"notes": ["Without the coupling, neither edge is a threefold level that lies clear of the other bands, so no split-off energy is given.", "The remaining notes are on the crystal's structure and ground state.", "An estimate puts this formula's other structure higher. It rests on a stored DFT result in the DFT code's r²SCAN, shifted by a fit to the scale of the DFT code's r²SCAN+rVV10. Only the shift depends on a structure that a learned potential relaxed.", "In r²SCAN+rVV10, a gap as narrow as this crystal's is often half the real one, or less."]}, "run_times": {"this_property": ["r²SCAN single point, 2 runs (8 atoms): 5 s (45 k-points) and 7 s (192 k-points) on 4 vCPUs (AMD EPYC).", "r²SCAN single point with band energies, 2 runs (8 atoms, 5×5×5 k-mesh): 6 s (bands at 11 k-points) and 8 s (bands at 59 k-points) on 4 vCPUs (AMD EPYC).", "r²SCAN+SOC single point with band energies (8 atoms, 4×4×4 k-mesh, with a search for the band edges over many further k-points): 9 s on 16 vCPUs (AMD EPYC).", "Together these used 4.1 vCPU-minutes."]}}